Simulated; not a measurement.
{"material": "amorphous Zr₈₆Bi₉Ti₅ oxide", "nominal_atomic_percent": {"Bi": 3.05, "O": 66.16, "Ti": 1.69, "Zr": 29.1}, "how_its_cells_were_made": "The learned potential PET-MAD-S 1.6 cooled 6 melts of about 100 atoms (starting temperature 3400 to 4100 K) at 78 to 230 K/ps, with its pressure corrected to DFT's, to 45% of their starting temperature, and then to 300 K in a few ps. VASP, in r²SCAN+rVV10 without spin, then relaxed each glass's atoms and volume at 0 K. Springs kept the hot anions from pairing. So fast a quench leaves more disorder than a real glass has, and the composition may really crystallise or unmix.", "cell": "Number 3 of 6. One cell's values scatter about the glass's.", "atoms_in_the_cell": {"Bi": 4, "O": 68, "Ti": 2, "Zr": 29}, "structure": {"method": "A learned potential's quench, last relaxed in r²SCAN+rVV10 by our DFT code.", "cubic_cell_side_angstrom": 11.093, "positions_angstrom": {"Bi": [[6.07, 8.99, 8.68], [5.91, 6.35, 0.06], [8.79, 2.0, 8.81], [2.74, 8.43, 6.83]], "O": [[9.81, 7.45, 8.55], [1.44, 0.97, 0.51], [5.41, 10.64, 4.78], [2.54, 1.67, 9.42], [1.82, 6.62, 7.35], [2.15, 8.37, 3.12], [8.95, 5.34, 0.38], [2.21, 6.04, 9.9], [10.11, 2.76, 10.89], [4.83, 5.54, 3.58], [8.3, 4.05, 8.7], [10.88, 2.4, 2.3], [3.99, 1.5, 6.09], [4.43, 2.28, 0.43], [7.62, 5.92, 3.1], [6.3, 10.82, 1.02], [1.7, 0.07, 7.66], [6.96, 3.83, 1.29], [9.88, 3.42, 5.3], [1.08, 1.89, 5.99], [4.86, 3.21, 4.48], [1.96, 8.85, 8.77], [10.05, 5.31, 2.85], [7.67, 8.62, 2.24], [9.1, 10.31, 0.56], [4.1, 6.86, 1.37], [8.08, 10.95, 3.93], [2.47, 2.21, 3.65], [5.69, 8.56, 10.98], [6.83, 1.98, 5.99], [8.42, 6.22, 6.59], [7.29, 8.5, 6.95], [10.39, 0.75, 4.57], [10.98, 10.87, 10.09], [9.93, 9.83, 7.79], [0.12, 8.17, 10.74], [3.41, 4.18, 6.31], [1.12, 4.5, 4.06], [4.16, 10.91, 10.09], [0.05, 10.41, 2.2], [2.01, 3.93, 8.28], [3.35, 4.11, 2.14], [10.46, 6.64, 5.21], [8.24, 3.34, 3.54], [4.43, 5.24, 10.21], [6.82, 4.76, 5.32], [7.71, 9.86, 9.64], [10.44, 7.98, 2.72], [6.01, 1.91, 2.92], [2.63, 6.43, 4.59], [8.49, 7.79, 11.05], [6.85, 6.87, 9.02], [5.59, 7.68, 4.92], [4.52, 2.72, 8.29], [5.06, 9.03, 2.68], [8.54, 8.54, 4.68], [8.54, 1.65, 1.34], [10.87, 9.48, 5.5], [5.49, 5.04, 7.55], [6.4, 1.63, 10.0], [4.4, 7.31, 7.55], [3.74, 0.41, 2.23], [2.48, 9.51, 0.36], [1.29, 6.47, 1.61], [9.12, 1.16, 6.76], [1.75, 3.65, 0.25], [10.94, 2.05, 8.42], [10.78, 5.24, 9.38]], "Ti": [[4.58, 1.65, 9.81], [7.49, 9.44, 0.57]], "Zr": [[8.88, 6.89, 1.86], [9.36, 8.15, 6.49], [1.95, 10.83, 9.76], [2.66, 2.2, 1.54], [4.48, 1.13, 4.1], [8.77, 5.81, 9.43], [5.42, 3.27, 6.49], [3.18, 4.42, 4.28], [0.63, 3.44, 9.68], [1.02, 8.68, 1.49], [10.49, 0.8, 0.83], [0.7, 6.48, 3.7], [8.93, 5.13, 4.8], [8.41, 1.67, 4.89], [0.77, 7.05, 9.1], [9.22, 3.64, 1.57], [6.58, 1.81, 0.97], [4.37, 9.96, 0.99], [9.68, 9.31, 9.76], [4.06, 7.4, 3.38], [2.55, 2.1, 7.36], [6.38, 6.55, 6.56], [6.64, 9.28, 4.08], [6.31, 4.14, 3.26], [0.41, 2.6, 4.25], [10.95, 0.26, 6.67], [3.5, 5.34, 8.22], [9.88, 9.9, 3.78], [2.75, 5.42, 0.67]]}}, "density": {"method": "The volume that VASP's r²SCAN+rVV10 gave after the learned potential's quench.", "known_error": "It was 4% from the measured density (root mean square) in 45 oxide glasses and dense films.", "g_per_cm3": 5.68}, "thermal_conductivity": {"method": "Calculated by the harmonic theory of Allen and Feldman, in r²SCAN+rVV10 without spin, by our plane-wave PAW DFT code. That relaxed the cell's atoms again at its volume, to 0.003 eV/Å, and found its force constants by perturbation theory, at 500 eV and Γ. They were interpolated to 4×4×4 wavevectors, with the long-ranged forces of the Born charges. A mode's diffusivity sums its couplings to the others by the heat flux, and we gave that sum's delta function a Gaussian's standard deviation of 1.1 meV, which is four spacings of the lower half of the modes. The modes have Bose–Einstein statistics, and the structure is frozen at every temperature. Anharmonicity, the long free paths of sound waves, any electrons' heat and a film's interfaces are left out.", "known_error": "It usually reads low, and it failed its check on films. For about 55 bulk oxide glasses at room temperature, it gave a median 0.8 of the measured value, and 0.65 to 1.1 for eight in ten. About a quarter of those were measured as diffusivities, which we multiplied by our own heat capacities. For 19 oxide and nitride films the median was 0.8 too, but that range was 0.5 to 1.6, and it predicted the changes between one laboratory's films no better than assuming none. In–Zn and In–Ga–Zn oxides read 0.45 to 0.75, and no oxide of Hf or Zr could be checked. Other temperatures are nearly unchecked, and the cold values can be much lower still, as Si₃N₄'s was at 100 K.", "at_300_k_w_per_m_k": 0.919, "along_x_y_and_z_at_300_k_w_per_m_k": [0.98, 0.915, 0.863], "by_temperature_w_per_m_k": {"100 K": 0.426, "150 K": 0.616, "200 K": 0.754, "250 K": 0.851, "300 K": 0.919, "400 K": 1.0, "500 K": 1.05, "600 K": 1.08}}, "dielectric_response": {"method": "Perturbation theory in r²SCAN+rVV10 by our DFT code, on a shifted 2×2×2 mesh, with the ions' part from the harmonic modes at Γ. One soft mode can dominate that part in a cell.", "known_error": "These weren't themselves checked against measurements. In 356 oxide cells both constants were a median 2% above those of a method in VASP, whose static constant erred by about 25% against measured oxides. That one was 1.6 to 1.8 times too high for five of nine films with much La or Zr, and only 0.4 to 0.6 of the four highest measured constants, those of Nb₂O₅, SrTa₂O₆, LaLuO₃ and a bismuth borate.", "electronic_dielectric_constant": 4.71, "static_dielectric_constant": 23.4, "mean_born_charges_e": {"Bi": 3.78, "O": -2.58, "Ti": 4.82, "Zr": 5.2}}, "notes_on_the_results": {"remarks": ["2 of the 6 melts showed Bragg peaks at first, and ended amorphous only when cooled again, faster."]}, "run_times": ["r²SCAN+rVV10 relaxation, perturbation theory with a field and Allen–Feldman sums in our DFT code (103 atoms): 565 s on 16 vCPUs (AMD EPYC)."]}